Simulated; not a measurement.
{"formula": "Ca2Pt7", "space_group": "R-3m", "property": "Bader charges", "method": {"name": "r²SCAN, with Bader's analysis of the density", "program": "our DFT code", "known_error": "In our tests on over 100 crystals, our DFT code's and VASP's mean charges of an element differed by 0.01 e in the median, and by about 0.3 e at most, in perchlorates, where our DFT code's match a calculation with all the electrons."}, "notes": ["Sites are numbered by element in the order of the structure's list, and are given only where an element's atoms differ by 0.05 e or more.", "A Bader charge is not an oxidation state: in a salt it's usually smaller, and in an alloy it also counts how the atoms share the space.", "Our own script averages the atoms' charges, and gives any maximum of the density on a bond between two like atoms of a non-metal or metalloid to those atoms.", "Electrons between the atoms, as in an electride, count as an atom's unless the density has a maximum there.", "The values leave out spin–orbit coupling."], "structure": {"cell": {"a": 5.37, "c": 39.549}, "sites": [["Ca", "6c", 0, 0, 0.3514], ["Ca", "6c", 0, 0, 0.4498], ["Pt", "3a", 0, 0, 0], ["Pt", "6c", 0, 0, 0.1116], ["Pt", "6c", 0, 0, 0.2227], ["Pt", "9d", 0.5, 0, 0.5], ["Pt", "18h", 0.1654, 0.8346, 0.7218]], "relaxed_in": "r²SCAN", "starting_structure": "a calculated one from the Alexandria database"}, "values": {"mean_charges_e": {"Ca": 1.47, "Pt": -0.42}, "charges_of_unlike_sites_e": {"Ca1": 1.43, "Ca2": 1.5, "Pt1": -0.6, "Pt2": -0.34, "Pt3": -0.37, "Pt4": -0.32, "Pt5": -0.48}, "mean_basin_volumes_Å3": {"Ca": 12.9, "Pt": 19.8}}, "ground_state": {"method": "r²SCAN", "program": "our DFT code", "energy_above_hull_meV_per_atom": 0, "magnetic_order": "none"}, "run_times": {"this_property": ["Our DFT code, r²SCAN single point with Bader charges (18 atoms, 338 k-points): 16 s on 16 vCPUs (AMD EPYC)."]}}